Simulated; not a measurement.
{"formula": "GeNb2O6", "space_group": "Cc", "property": "point defect", "of": {"defect": "W on Nb's site", "site": ["Nb", "4a", 0.3255, 0.2567, 0.0232]}, "method": {"name": "HSE06 supercell at one k-point, with the atoms held where r²SCAN left them after a search in PBEsol, and corrected for its size", "program": "VASP 6.6.1, with our DFT code for the band gap and the permittivities, and pydefect 0.10.1 for the correction"}, "notes": ["Charges from +1 to −1 were calculated, in a supercell of 72 atoms whose images lie 10.4 Å apart. There, at one mean-value k-point, away from Γ, VASP relaxed twelve defect structures with PBEsol, and then, with r²SCAN, the best at each charge that the defect held. A relaxation stops, often at its first step in the second functional, once it is predicted to gain under 4 meV more in the first or 8 meV in the second, and that gain is counted. One that runs out of steps may have up to 50 meV left. The size correction (after Kumagai and Oba) uses a static permittivity of 20 to 47 by axis. Of two sites it is on the one that is lowest at a charge of +1, by 0.02 eV in PBEsol. Its other charges were started only there, and on another site its levels may differ.", "Only the nearest neighbours are listed, so longer bonds may be left out.", "In such a compound of Nb, HSE06's gap may be too wide as well as too narrow, and the levels' depths err with it.", "Spin–orbit coupling is left out, though it is strong in the 5d shell of W, so any level or spin that involves that shell is less sure.", "The remaining notes are on the crystal's structure and ground state.", "The gap in r²SCAN is typically 20 to 30% too narrow, by our tests."], "caution": "Some of these results are doubtful; see the notes after them.", "structure": {"cell": {"a": 16.862, "b": 4.876, "c": 5.574, "beta": 89.99}, "sites": [["Ge", "4a", 0, 0.1895, 0], ["Nb", "4a", 0.1627, 0.2457, 0.3805], ["Nb", "4a", 0.3255, 0.2567, 0.0232], ["O", "4a", 0.0599, 0.077, 0.2946], ["O", "4a", 0.1321, 0.4588, 0.6309], ["O", "4a", 0.2083, 0.0612, 0.0457], ["O", "4a", 0.2713, 0.4371, 0.3423], ["O", "4a", 0.3483, 0.0415, 0.7598], ["O", "4a", 0.4213, 0.4253, 0.0756]], "relaxed_in": "r²SCAN", "starting_structure": "a guess, made by putting other elements into another crystal's structure, and relaxing or resizing it with learned potentials"}, "values": {"host_band_gap_eV": 2.69, "stable_charges": [1, 0], "further_charges_may_be_stable": true, "transition_levels": [{"charges": "+1/0", "above_valence_band_eV": 2.02, "below_conduction_band_eV": 0.67}]}, "ground_state": {"method": "r²SCAN", "program": "our DFT code", "energy_above_hull_meV_per_atom": 17, "magnetic_order": "none"}, "notes_on_the_results": {"notes": ["VASP then ran HSE06 on three of the defect's structures and on the perfect cell, with the atoms held. Those are the states that were stable in r²SCAN or might become so, with any other spin that lay lowest in PBEsol but that neither of the two could hold, and the hybrid hasn't tested any other charge. The valence-band top is the perfect cell's highest level, moved by r²SCAN's step from its k-point to the true top, and the gap of 2.7 eV is HSE06's by our DFT code.", "As the Fermi level rises through the gap, the defect's charge goes from +1 to 0. (+1/0) lies 2.02 eV above the valence-band top and 0.67 eV below the conduction-band bottom. No negative state was found to be stable in the gap.", "Counting from the valence-band top, the study from r²SCAN's energies, in the same gap, has (+1/0) at 1.99 eV.", "At a charge of +1, it has 6 O at 1.78 to 2.09 Å, where Nb had 6 O at 1.84 to 2.20 Å. At a charge of 0, with one unpaired electron and 52% of the atoms' spin on one W, it has 6 O at 1.79 to 2.09 Å, where Nb had 6 O at 1.84 to 2.20 Å.", "Where W has a partly filled d or f shell, its levels are less sure, since its structures and spins come from semilocal functionals, and a hybrid too can misplace such a shell. At a charge of −1 the extra electrons spread widely from each of the search's usual starting structures that settled in PBEsol, whose conduction band lies too low. So four distorted starting structures were relaxed again at a k-point where that band lies 0.09 eV higher. None gave a settled structure with those electrons localised in the gap. A DX centre isn't ruled out."], "on_the_method": {"known_error": "Twenty donors' levels were 0.13 eV from measured ones on average, but the eight deeper than 0.1 eV were 0.3 off and the worst 1.2."}}, "run_times": {"this_property": ["Our DFT code, r²SCAN single point (18 atoms, 36 k-points): 14 s on 4 vCPUs (Intel Xeon).", "Our DFT code, HSE06 single point with band energies (18 atoms, 36 k-points, bands at 2 k-points): 46 s on 16 vCPUs (AMD EPYC).", "Our DFT code, r²SCAN single point with band energies (18 atoms, 100 k-points, bands at 4 k-points): 39 s on 4 vCPUs (Intel Xeon).", "Our DFT code, r²SCAN DFPT Γ-point phonons, permittivity and Born charges with their ground state (18 atoms, 72 k-points, further k-points of its own for the field's response): 89 s on 16 vCPUs (AMD EPYC).", "pydefect, finite-size charge corrections, 20 runs: 1 to 4 s each on 4 vCPUs, summing to 45 s.", "Its runs, timed or not, include those on the perfect crystal, and the semilocal search for the defect's structures."]}}